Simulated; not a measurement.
{"title": "On bare bixbyite In₂O₃(111), one In atom takes 1 HCOO", "sort": "removal by an acid", "process": "A model of a step in thermal atomic layer etching. Materials and reagents are varied systematically, so this pair needn't be a known or workable etch.", "surface": "bare bixbyite In₂O₃(111). The reacting atom is one of the top In atoms, chosen for its low coordination. It starts with 5 O as neighbours.", "notation": "Each energy is that of its equation's right side less the left, so it's negative where energy is released. What isn't in square brackets is a gas.", "series": [{"series": "On oxides, a metal atom takes 1 HCOO", "what_changes": "the surface", "here": "bare bixbyite In₂O₃(111)"}, {"series": "On the (111) face of a bixbyite oxide, a metal atom takes 1 HCOO", "what_changes": "the compound", "here": "In₂O₃"}, {"series": "On bare bixbyite In₂O₃(111), one In atom takes 1 of an anionic ligand", "what_changes": "the ligand", "here": "HCOO"}, {"series": "On bare bixbyite In₂O₃(111), one In atom takes one HCOO after another", "what_changes": "their number", "here": 1}], "method": {"slab": "The slab was cut from the bulk crystal, with 3 trilayers, of which the lowest is held. Its back is bare and relaxed. For this record DFT relaxed all but the 40 held atoms of the slab's 120 (In₄₈O₇₂), in a periodic cell of 14.32 by 14.32 Å at 120° (1.78 nm²) that is 27.5 Å high.", "dft": "Plane-wave PAW DFT in our DFT code, with a cutoff of 570 eV (around which the plane waves fade out), the Γ point alone, Gaussian smearing of 0.02 eV and a dipole correction. Each gas is one molecule in a box, at the same cutoff. Structures were converged on r²SCAN+rVV10's own forces, to 0.03 eV/Å unless a doubt says otherwise, by our optimiser, in which a learned potential only chooses the next point. Each energy is then a single point with a search for lower electronic states, magnetic ones included. The values in HSE06-D3(BJ), rev-vdW-DF2, RPBE and ωB97M-V are such single points on r²SCAN+rVV10's structures, and not those methods' own minima or saddles. RPBE has no dispersion term, so can put a state that dispersion binds, as it does a large adsorbed molecule, far too high.", "search": "Each changed surface was searched with the potential PET-MAD-S 1.6, learned from r²SCAN without spin, with D3(BJ) added, in 480 relaxations from random starts, short hot dynamics, ligands placed anew, hops of anions and hops of protons. Only forms in which every ligand is whole and bonded to the reacting atom, and no other metal atom has moved by over 1.6 Å, were counted. Those counts include a deeper search, from new starts and with more moves of anions, for the surface with 1 HCOO on its In atom and 1 H on its O atoms. Molecules' shapes and spins were searched with the learned potential OrbMol-v2. DFT relaxed the lowest one or few of each, and its own lowest is given. A lower form may exist."}, "known_errors": ["This sort missed our check against whether acetylacetone etches oxide powders continuously, a little or not at all, which tests only an order. Over 9 cases, the energy of an atom's whole removal from one flat face in r²SCAN+rVV10 put 7 of 20 like pairs (35%) in the measured order, where the mark was 75% and chance gives 50%. So these energies alone don't tell which oxides an acid etches. No other acid was tested. Split afterwards, 4 of 6 pairs of one valence were right, but only 3 of the other 14. The likely reason is that these energies lack the entropy of the gas that is used up, and so favour a metal that takes more ligands.", "A search with twice the effort and another seed led DFT to a form of one of the changed surfaces over 0.1 eV lower in 11 of 46 repeated cases (by up to 1.33 eV). Those repeats were made without any deeper search. On halides, slabs with 1.5 to 2.1 times the atoms changed 12 cases' energies by 0.076 eV on average (2.1% of their mean size), and by at most 0.22. VASP, on the same structures and where it found the same total moments, changed 26 cases' energies by 0.035 eV on average (1.3% of their mean size), and by at most 0.18. A finer k-mesh changed 24 cases' energies by 0.007 eV on average (0.2% of their mean size), and by at most 0.08.", "With two or more ligands on the atom, one search alone can miss a far lower form. ", "Molecules and crystals passed our check of the changes between like cases, against measured or tabulated enthalpies, which include the vibrations that these energies lack. r²SCAN+rVV10's mean errors, with their shares of the enthalpies' mean size, were 0.17 eV (5%) for 19 sublimations of halides, 0.10 eV (9%) for 13 gaseous dimers and adducts, 0.31 eV (33%) for 9 gas reactions that each exchange two to four F for Cl (half of it from InF₃ alone) and 0.33 eV (35%) for 4 reactions that form gaseous acetylacetonates. In the first two groups its values mostly lie above the enthalpies. On r²SCAN+rVV10's structures the four shares were 4, 8, 50 and 52% in HSE06-D3(BJ); 11, 10, 39 and 46% in rev-vdW-DF2; 43, 42, 41 and 53% in RPBE; 4, 5, 35 and 24% in ωB97M-V.", "Energies are electronic ones, extrapolated to no smearing, with no zero-point, thermal or entropy terms and no spin–orbit coupling. They hold for this slab and coverage, and the slab's size wasn't varied for this case.", "These are differences between minima. No barrier was calculated, nor any decomposition of the ligands, and each gas is the one written molecule, though some would condense or form larger ones."], "values": [{"quantity": "energy to take up the last ligand from its acid", "definition": "[the starting surface] + HCOOH → [the surface with 1 HCOO on its In atom and 1 H on its O atoms]", "eV": {"r²SCAN+rVV10": -2.29, "HSE06-D3(BJ)": -2.19, "rev-vdW-DF2": -1.83, "RPBE": -1.09, "ωB97M-V": -2.33}, "agreement": "The 4 methods with dispersion agree on the sign, and span 0.50 eV, or 22% of r²SCAN+rVV10's value. RPBE, without dispersion, has the same sign as r²SCAN+rVV10."}], "notes": ["In the search for the surface with 1 HCOO on its In atom and 1 H on its O atoms, the learned potential met a form 0.45 eV below its own lowest, in which a ligand was no longer bonded to the reacting atom, and which DFT didn't calculate. That form was passed over, so the state may be metastable."], "states": {"about": "All of these are r²SCAN+rVV10's, unless a key names another method. An atom's number is its place in the cell, and a bonded neighbour is any atom within about 1.3 times the sum of the covalent radii. A slab's gap and edges are those of the whole thin slab at its k-points, surface states and underside included, so they aren't the material's own. The dipole is the whole cell's, and is positive where its positive end is on top. Numbers differ from state to state. Positions are those of the reacting atom, its ligands and their bonded neighbours, or of the atoms around a vacancy, with the vacuum along +z.", "each": [{"state": "the starting surface", "formula": "In₄₈O₇₂", "bonded_neighbours_Å": {"In107": "O116 2.10, O78 2.13, O109 2.13, O110 2.15, O89 2.30"}, "bonds_that_tie_it_to_the_surface_Å": {"In107": [2.1, 2.13, 2.13, 2.15, 2.3]}, "bader_charges_e": {"In107": 1.91}, "gap_eV": {"r²SCAN+rVV10": 1.42, "HSE06-D3(BJ)": 2.39}, "band_edges_from_the_vacuum_eV": {"r²SCAN+rVV10": {"highest_filled": -6.51, "lowest_empty": -5.09}, "HSE06-D3(BJ)": {"highest_filled": -7.19, "lowest_empty": -4.8}}, "dipole_e_Å": 0.0, "positions_Å": "O78 5.51 3.12 10.99; O89 3.23 4.23 12.35; In107 5.17 3.21 13.09; O109 6.97 2.15 13.48; O110 5.53 5.29 13.48; O116 3.66 1.83 13.58"}, {"state": "the surface with 1 HCOO on its In atom and 1 H on its O atoms", "formula": "In₄₈CH₂O₇₄", "other_starts_relaxed_by_dft_lie_higher_by_eV": [0.09, 0.28], "bonded_neighbours_Å": {"In107": "O116 2.10, O110 2.15, O109 2.15, O78 2.22, O121 2.30, O89 2.33", "H125": "O119 0.96"}, "bonds_that_tie_it_to_the_surface_Å": {"In107": [2.1, 2.15, 2.15, 2.22, 2.33]}, "ligands'_bonds_to_metal_atoms_Å": ["HCOO: O121–In107 2.30, O123–In105 2.19"], "rise_from_its_starting_place_Å": 0.12, "bader_charges_e": {"In107": 1.99, "O121": -1.25, "O123": -1.27, "sum over the ligands": -0.74}, "gap_eV": {"r²SCAN+rVV10": 1.48, "HSE06-D3(BJ)": 2.46}, "band_edges_from_the_vacuum_eV": {"r²SCAN+rVV10": {"highest_filled": -6.35, "lowest_empty": -4.87}, "HSE06-D3(BJ)": {"highest_filled": -7.05, "lowest_empty": -4.59}}, "dipole_e_Å": 0.17, "positions_Å": "O78 5.54 3.11 11.03; O89 3.26 4.26 12.29; In105 1.89 2.81 13.05; In107 5.15 3.26 13.21; O109 6.98 2.16 13.51; O110 5.58 5.37 13.35; O116 3.71 1.75 13.40; O119 -0.04 1.95 14.03; O121 4.26 3.80 15.27; C122 3.09 3.91 15.66; O123 2.01 3.78 15.01; H124 2.95 4.17 16.73; H125 -0.07 2.03 14.99"}, {"state": "HCOOH", "formula": "CH₂O₂", "bonded_neighbours_Å": {"H1": "O2 0.97"}, "bader_charges_e": {"H1": 0.59, "O4": -1.21}}]}, "run_times": ["r²SCAN+rVV10 relaxation in our DFT code, with the learned potential PET-MAD choosing the steps, 4 runs (120 to 125 atoms): 43 to 211 s each on 16 vCPUs (AMD EPYC, Intel Xeon).", "r²SCAN+rVV10 single point in our DFT code, with a search for lower electronic states, 4 runs (120 to 125 atoms): 70 to 149 s each on 16 vCPUs (AMD EPYC).", "search for low forms with the learned potential PET-MAD and D3(BJ), 3 runs (122 to 125 atoms): 1,758 to 2,591 s each on 16 vCPUs (AMD EPYC).", "search for low forms with the learned potential PET-MAD and D3(BJ), 2 runs (120 to 122 atoms): 1,525 to 2,192 s each on 32 vCPUs (AMD EPYC).", "rev-vdW-DF2 single point in our DFT code, with a search for lower electronic states, 2 runs (120 to 125 atoms): 56 to 95 s each on 16 vCPUs (AMD EPYC).", "RPBE single point in our DFT code, with a search for lower electronic states, 2 runs (120 to 125 atoms): 35 to 63 s each on 16 vCPUs (AMD EPYC).", "HSE06-D3(BJ) single point in our DFT code, with a search for lower electronic states, 2 runs (120 to 125 atoms): 15 to 22 s each on one H100.", "ωB97M-V single point in our DFT code, with a search for lower electronic states (120 atoms): 31 s on one H200.", "ωB97M-V single point in our DFT code, with a search for lower electronic states (125 atoms): 45 s on one H100.", "search for a molecule's low forms with the learned potential OrbMol-v2 (5 atoms): 11 s on 8 vCPUs (AMD EPYC).", "r²SCAN+rVV10 relaxation of a molecule in our DFT code, with the learned potential OrbMol-v2 choosing the steps (5 atoms): 16 s on 16 vCPUs (AMD EPYC).", "r²SCAN+rVV10 single point of a molecule in our DFT code, with a search for lower electronic states (5 atoms): 40 s on 8 vCPUs (AMD EPYC).", "rev-vdW-DF2 single point of a molecule in our DFT code, with a search for lower electronic states (5 atoms): 21 s on 8 vCPUs (AMD EPYC).", "RPBE single point of a molecule in our DFT code, with a search for lower electronic states (5 atoms): 13 s on 8 vCPUs (AMD EPYC).", "HSE06-D3(BJ) single point of a molecule in our DFT code, with a search for lower electronic states (5 atoms): 28 s on 8 vCPUs (AMD EPYC).", "ωB97M-V single point of a molecule in our DFT code, with a search for lower electronic states (5 atoms): 72 s on 8 vCPUs (AMD EPYC)."]}